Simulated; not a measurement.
{"material": "amorphous SiO₂/largely crystalline HfO₂ with an oxide layer of 75% Al and 25% Pb", "family": "dipole layers between amorphous silica and largely crystalline hafnia", "design": {"dopant": "Pb", "codopant": "Al", "share": 75}, "added_cations_1e14_per_cm2": {"Al": 5.44, "Pb": 1.81}, "method": "Learned potentials made this structure. NEP89 quenched the two films, and PET-MAD relaxed them, and then, with every mass set to 25 u, melted the middle of the stack at 5000 K, held it at 3200 K for 4.5 ps, cooled it to 1400 K in 9 ps and then to 100 K, and relaxed it. r²SCAN at 500 eV (PAW, Γ point, dipole correction) then relaxed it for up to 12 steps, towards 0.12 eV/Å. Atoms tagged 0 stayed where the potentials put them, and those tagged 2 moved as one body. The undoped stacks' and crystalline oxides' values were calculated beforehand in the DFT code, with the same PAW files. A threshold shift is the vacuum step of a blank, which is the same stack with a layer of HfO₂, less this stack's.", "check_against_measurements": "This method missed its check: for six elements, differences between mean shifts were 0.32 V off, where 0.25 was allowed and predicting no change gives 0.44. That supports a large change's direction, and not its size. The other quantities are unchecked. Measured with Al alone, in other stacks: +40 mV for each 10¹⁴/cm² (Suarez-Segovia et al., IEEE Electron Device Letters), and +0.12 V for 0.56 nm of its oxide (Zheng et al., IEEE Transactions on Electron Devices, 2022). No measured shift was compared for Pb.", "limits": "There is no silicon channel, gate metal or fixed charge, and the layer was put at the interface by hand. The potentials have no explicit long-range electrostatics. PET-MAD's energies favour large dipoles more than r²SCAN's do, so it probably exaggerates differences between layers. The slab's free faces can set its gap. The melt's height is fixed by an assumed volume for each oxide, which the added thickness mostly repeats.", "note": "This is one small glass. Its step scatters from glass to glass by 0.6 to 1.2 V, depending on the layer, so only the mean of many is a prediction. A state's shares are as the DFT code divides it among the atoms, and another division would give other shares.", "zero_of_the_shifts": "The blank only adds HfO₂ to HfO₂, which should shift nothing, yet its vacuum step lies 0.26 ± 0.05 V from that of the stack with no layer, for an unknown cause. So the zero of these shifts is unsure by about that much, and those from the blank were mostly more negative than the measured ones. This layer's mean shift is negative from the blank and positive from the stack with no layer, so the calculation doesn't show which way it moves a threshold.", "threshold_shift_of_all_cells_V": {"mean": -0.208, "standard_error": 0.081, "cells": 128, "mean_from_the_stack_with_no_layer": 0.057}, "r2SCAN": {"vacuum_step_hafnia_less_silica_eV": -2.207, "slab_gap_eV": 3.607, "highest_filled_state_shares": {"O": 0.94, "Si": 0.02, "Hf": 0.0, "Al": 0.03, "Pb": 0.0}, "lowest_empty_state_shares": {"O": 0.41, "Si": 0.01, "Hf": 0.24, "Al": 0.01, "Pb": 0.33}, "threshold_shift_V": 0.707, "largest_force_left_eV_per_angstrom": 0.086, "dopants": {"Al": {"effective_coordination_number": 4.17, "oxygen_bond_angstrom": 1.778, "share_of_its_oxygens_on_Si": 0.67, "share_of_its_oxygens_on_Hf": 0.33}, "Pb": {"effective_coordination_number": 4.6, "oxygen_bond_angstrom": 2.493, "share_of_its_oxygens_on_Si": 0.64, "share_of_its_oxygens_on_Hf": 0.55}}, "Si_O_Si_bridges": 39, "oxygens_on_one_Si": 18, "O_O_bonds": 0}, "structure_from_the_learned_potentials": {"cell_angstrom": [10.5, 10.5, 29.0], "elements": "O Si O O O O Si O O O Si O O O Si O O Si O Si O Si O O O Si O Si Si O Si Si O O O O Si O O O O O Si O O O O O Si Si Si Si O O O O O O O O Si O O Si Si Si O O Si O Si O O Hf O Hf Hf Hf Hf O Hf O Hf Hf O O Hf O Hf O Hf O Hf O O Hf O O O Hf O Hf O O O O O O O O O O Hf O O O O O O O O O O O Hf Hf Hf O Hf O O Hf O O O O Hf O Hf O Hf O O O O O O O Al Al Al Pb O O O Al O O O Al Pb Al O", "tags": "0101000010011010010001010111010000100011110111101101010110111110100100111122112212211212121122221111122122211221212221111222122111121211122221211111111111111111111", "positions_angstrom": [[2.121, 7.28, 5.364], [6.158, 8.798, 10.078], [10.264, 1.556, 8.099], [5.854, 5.419, 11.188], [2.691, 8.242, 7.854], [8.355, 8.876, 6.919], [4.831, 10.38, 6.248], [0.05, 10.174, 6.139], [5.156, 2.019, 12.076], [6.27, 8.581, 8.487], [0.687, 0.964, 6.876], [0.498, 10.005, 10.711], [1.328, 2.06, 9.992], [10.127, 7.461, 5.736], [0.627, 8.481, 11.25], [0.096, 8.623, 8.151], [5.405, 4.219, 6.514], [4.882, 6.144, 10.191], [1.073, 3.748, 7.704], [0.381, 2.865, 8.859], [3.674, 9.359, 5.67], [0.77, 1.061, 11.194], [3.021, 3.514, 5.841], [7.443, 8.286, 10.929], [0.8, 4.905, 5.38], [4.429, 9.185, 15.547], [9.951, 5.829, 14.763], [4.733, 3.094, 13.246], [0.868, 6.426, 5.948], [3.522, 3.992, 12.639], [1.425, 3.586, 6.129], [3.498, 0.993, 8.471], [4.831, 1.484, 5.774], [4.603, 10.494, 7.841], [7.987, 9.153, 13.424], [6.742, 6.724, 6.757], [9.913, 8.779, 6.689], [4.023, 2.496, 8.073], [3.639, 0.89, 10.07], [10.487, 3.979, 12.584], [5.979, 8.914, 15.049], [4.933, 7.769, 10.372], [6.857, 8.356, 7.001], [3.368, 5.778, 10.724], [1.752, 8.575, 12.476], [9.926, 3.73, 9.839], [6.014, 4.096, 13.564], [1.055, 6.288, 7.567], [3.214, 5.526, 12.321], [9.25, 6.593, 15.959], [1.317, 7.613, 8.457], [8.19, 7.942, 12.321], [0.813, 2.128, 5.726], [7.592, 6.52, 12.956], [2.126, 0.716, 7.618], [4.094, 2.52, 14.647], [3.979, 6.626, 13.305], [6.137, 9.443, 6.005], [3.26, 9.145, 14.377], [1.242, 7.524, 10.078], [4.797, 0.664, 11.213], [9.828, 1.71, 11.576], [4.019, 7.85, 16.421], [5.452, 5.758, 7.128], [7.623, 9.246, 15.022], [3.242, 7.932, 6.336], [4.287, 6.706, 6.521], [6.002, 10.379, 10.444], [4.372, 2.923, 6.53], [5.309, 5.519, 8.734], [9.582, 3.338, 11.433], [7.957, 0.091, 15.873], [4.384, 1.941, 19.787], [7.652, 5.557, 18.283], [2.565, 3.346, 21.614], [4.316, 4.761, 22.1], [4.281, 5.626, 18.336], [9.595, 3.042, 19.484], [4.315, 10.008, 22.114], [6.07, 5.873, 21.82], [6.032, 8.247, 19.489], [9.564, 3.343, 21.618], [0.815, 4.758, 22.1], [2.384, 8.203, 19.601], [1.534, 7.321, 15.26], [2.565, 0.621, 21.818], [9.551, 8.433, 19.526], [4.314, 8.634, 23.586], [0.79, 0.449, 18.062], [7.811, 3.385, 23.573], [4.538, 0.447, 18.273], [3.093, 3.907, 17.594], [9.566, 2.092, 23.202], [2.565, 8.594, 21.63], [4.312, 3.389, 23.571], [0.816, 10.006, 22.114], [1.08, 1.148, 16.1], [5.995, 4.331, 18.045], [1.056, 4.484, 19.831], [2.619, 2.579, 15.994], [1.999, 9.134, 17.797], [7.817, 4.758, 22.104], [0.815, 6.192, 23.631], [6.16, 9.574, 18.031], [4.316, 0.95, 23.631], [6.062, 3.348, 21.616], [6.063, 8.596, 21.631], [9.62, 4.613, 18.268], [7.752, 4.385, 19.996], [0.816, 0.948, 23.632], [0.818, 3.387, 23.571], [6.139, 1.61, 17.933], [2.566, 7.339, 23.21], [4.215, 4.499, 19.964], [7.821, 6.192, 23.634], [9.565, 0.615, 21.823], [6.068, 0.621, 21.82], [0.613, 7.139, 19.778], [2.705, 1.43, 17.983], [7.905, 1.871, 19.664], [0.814, 1.922, 19.534], [9.567, 5.871, 21.816], [9.564, 8.592, 21.629], [4.315, 6.194, 23.63], [6.144, 2.965, 19.528], [7.814, 10.006, 22.116], [6.066, 2.096, 23.201], [8.453, 7.995, 15.644], [2.629, 3.003, 19.46], [9.494, 1.755, 17.709], [4.221, 0.076, 16.309], [2.566, 2.097, 23.2], [9.596, 9.721, 18.004], [2.564, 5.873, 21.815], [2.272, 6.46, 18.018], [1.344, 3.744, 15.112], [7.836, 0.395, 18.132], [7.816, 0.947, 23.636], [9.567, 7.339, 23.21], [0.816, 8.634, 23.586], [6.067, 7.342, 23.211], [4.23, 9.669, 19.862], [7.811, 8.633, 23.587], [5.963, 6.772, 18.045], [7.832, 9.712, 19.95], [1.724, 0.915, 12.505], [8.069, 3.727, 11.679], [10.059, 6.881, 17.393], [2.255, 7.724, 16.714], [2.413, 7.477, 13.799], [7.023, 4.901, 12.277], [5.938, 6.231, 14.836], [4.173, 7.177, 19.685], [7.941, 7.185, 19.5], [9.775, 7.867, 11.908], [0.623, 4.879, 13.906], [0.849, 9.732, 19.982], [4.255, 10.113, 12.262], [1.734, 5.92, 12.952], [2.707, 10.051, 12.921], [9.641, 2.018, 15.364], [0.551, 5.772, 18.571], [7.96, 5.618, 16.318]]}, "structure_after_r2SCAN": {"cell_angstrom": [10.5, 10.5, 29.0], "elements": "O Si O O O O Si O O O Si O O O Si O O Si O Si O Si O O O Si O Si Si O Si Si O O O O Si O O O O O Si O O O O O Si Si Si Si O O O O O O O O Si O O Si Si Si O O Si O Si O O Hf O Hf Hf Hf Hf O Hf O Hf Hf O O Hf O Hf O Hf O Hf O O Hf O O O Hf O Hf O O O O O O O O O O Hf O O O O O O O O O O O Hf Hf Hf O Hf O O Hf O O O O Hf O Hf O Hf O O O O O O O Al Al Al Pb O O O Al O O O Al Pb Al O", "tags": "0101000010011010010001010111010000100011110111101101010110111110100100111122112212211212121122221111122122211221212221111222122111121211122221211111111111111111111", "positions_angstrom": [[2.121, 7.28, 5.364], [6.14, 8.718, 10.066], [10.264, 1.556, 8.099], [5.797, 5.361, 11.194], [2.691, 8.242, 7.854], [8.355, 8.876, 6.919], [4.831, 10.38, 6.248], [0.05, 10.174, 6.139], [5.239, 1.958, 11.965], [6.27, 8.581, 8.487], [0.687, 0.964, 6.876], [0.488, 9.93, 10.622], [1.31, 2.043, 10.007], [10.127, 7.461, 5.736], [0.593, 8.411, 11.173], [0.096, 8.623, 8.151], [5.405, 4.219, 6.514], [4.857, 6.1, 10.174], [1.073, 3.748, 7.704], [0.381, 2.865, 8.859], [3.674, 9.359, 5.67], [0.711, 0.983, 11.131], [3.021, 3.514, 5.841], [7.438, 8.123, 10.828], [0.8, 4.905, 5.38], [4.418, 8.969, 15.335], [9.946, 5.604, 14.617], [4.76, 2.978, 13.137], [0.868, 6.426, 5.948], [3.522, 3.848, 12.546], [1.425, 3.586, 6.129], [3.498, 0.993, 8.471], [4.831, 1.484, 5.774], [4.603, 10.494, 7.841], [7.988, 9.046, 13.261], [6.742, 6.724, 6.757], [9.913, 8.779, 6.689], [4.023, 2.496, 8.073], [3.623, 0.835, 10.066], [10.463, 3.736, 12.541], [5.964, 8.681, 14.831], [4.89, 7.722, 10.374], [6.857, 8.356, 7.001], [3.338, 5.672, 10.621], [1.7, 8.49, 12.394], [9.901, 3.707, 9.823], [6.011, 3.988, 13.5], [1.055, 6.288, 7.567], [3.188, 5.37, 12.2], [9.21, 6.39, 15.768], [1.317, 7.613, 8.457], [8.188, 7.798, 12.21], [0.813, 2.128, 5.726], [7.621, 6.397, 12.88], [2.126, 0.716, 7.618], [4.127, 2.319, 14.495], [3.923, 6.477, 13.192], [6.137, 9.443, 6.005], [3.194, 8.946, 14.242], [1.248, 7.444, 10.054], [4.793, 0.595, 11.184], [9.723, 1.571, 11.441], [4.033, 7.628, 16.211], [5.452, 5.758, 7.128], [7.596, 9.043, 14.838], [3.242, 7.932, 6.336], [4.287, 6.706, 6.521], [6.002, 10.278, 10.482], [4.372, 2.923, 6.53], [5.309, 5.519, 8.734], [9.523, 3.207, 11.364], [7.915, -0.128, 15.694], [4.382, 1.592, 19.541], [7.631, 5.241, 18.037], [2.557, 2.957, 21.34], [4.307, 4.371, 21.826], [4.265, 5.28, 18.094], [9.596, 2.716, 19.185], [4.307, 9.618, 21.84], [6.061, 5.483, 21.546], [6.021, 7.911, 19.215], [9.556, 2.953, 21.344], [0.807, 4.368, 21.826], [2.372, 7.853, 19.346], [1.493, 7.074, 15.07], [2.557, 0.231, 21.544], [9.549, 8.081, 19.227], [4.306, 8.244, 23.311], [0.778, 0.136, 17.793], [7.803, 2.996, 23.299], [4.53, 0.126, 18.048], [3.098, 3.587, 17.366], [9.558, 1.702, 22.928], [2.556, 8.205, 21.356], [4.304, 2.999, 23.297], [0.808, 9.616, 21.84], [1.11, 0.834, 15.831], [5.99, 4.004, 17.785], [1.035, 4.134, 19.552], [2.626, 2.287, 15.786], [2.01, 8.839, 17.559], [7.809, 4.369, 21.83], [0.807, 5.803, 23.357], [6.151, 9.254, 17.777], [4.308, 0.56, 23.356], [6.054, 2.958, 21.342], [6.055, 8.206, 21.356], [9.614, 4.312, 17.98], [7.758, 4.032, 19.722], [0.808, 0.559, 23.358], [0.81, 2.997, 23.297], [6.126, 1.288, 17.691], [2.557, 6.95, 22.935], [4.214, 4.138, 19.708], [7.813, 5.802, 23.36], [9.557, 0.226, 21.548], [6.059, 0.231, 21.546], [0.614, 6.783, 19.548], [2.693, 1.114, 17.75], [7.915, 1.537, 19.398], [0.798, 1.575, 19.29], [9.558, 5.481, 21.542], [9.555, 8.202, 21.355], [4.307, 5.804, 23.355], [6.143, 2.626, 19.256], [7.806, 9.616, 21.842], [6.058, 1.707, 22.927], [8.449, 7.802, 15.445], [2.619, 2.646, 19.213], [9.512, 1.465, 17.434], [4.243, -0.129, 16.073], [2.558, 1.707, 22.926], [9.597, 9.417, 17.74], [2.556, 5.483, 21.541], [2.255, 6.144, 17.744], [1.37, 3.517, 14.966], [7.84, 0.09, 17.867], [7.808, 0.557, 23.361], [9.559, 6.949, 22.935], [0.807, 8.244, 23.311], [6.059, 6.952, 22.937], [4.223, 9.307, 19.608], [7.802, 8.243, 23.313], [5.935, 6.444, 17.783], [7.833, 9.355, 19.676], [1.606, 0.812, 12.489], [8.023, 3.624, 11.615], [9.988, 6.648, 17.235], [2.281, 7.452, 16.483], [2.361, 7.323, 13.621], [7.007, 4.812, 12.217], [5.863, 6.06, 14.762], [4.154, 6.817, 19.435], [7.913, 6.847, 19.249], [9.768, 7.749, 11.815], [0.645, 4.685, 13.791], [0.834, 9.373, 19.716], [4.204, 10.126, 12.286], [1.69, 5.743, 12.783], [2.633, 9.96, 12.862], [9.714, 1.75, 15.036], [0.536, 5.455, 18.315], [7.912, 5.419, 16.081]]}, "run_times": ["melt and quench of 2 cells with the learned potential PET-MAD, 64 runs (163 atoms): 2,264 to 5,360 s each on 4 vCPUs (AMD EPYC, Intel Xeon).", "r²SCAN relaxation, 128 runs (163 atoms): 98 to 851 s each on 16 vCPUs (AMD EPYC, Intel Xeon).", "HSE06 single point, 4 runs (163 atoms): 408 to 839 s each on 16 vCPUs (AMD EPYC, Intel Xeon)."]}